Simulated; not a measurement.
{"material": "amorphous SiO₂/largely crystalline HfO₂ with an oxide layer of 50% V and 50% Zr", "family": "dipole layers between amorphous silica and largely crystalline hafnia", "design": {"dopant": "V", "codopant": "Zr", "share": 50}, "added_cations_1e14_per_cm2": {"V": 3.63, "Zr": 3.63}, "method": "Learned potentials made this structure. NEP89 quenched the two films, and PET-MAD relaxed them, and then, with every mass set to 25 u, melted the middle of the stack at 5000 K, held it at 3200 K for 4.5 ps, cooled it to 1400 K in 9 ps and then to 100 K, and relaxed it. r²SCAN at 500 eV (PAW, Γ point, dipole correction) then relaxed it for up to 12 steps, towards 0.12 eV/Å. Atoms tagged 0 stayed where the potentials put them, and those tagged 2 moved as one body. The undoped stacks' and crystalline oxides' values were calculated beforehand in the DFT code, with the same PAW files. A threshold shift is the vacuum step of a blank, which is the same stack with a layer of HfO₂, less this stack's.", "check_against_measurements": "This method missed its check: for six elements, differences between mean shifts were 0.32 V off, where 0.25 was allowed and predicting no change gives 0.44. That supports a large change's direction, and not its size. The other quantities are unchecked. No measured shift was compared for V. No measured shift was compared for Zr.", "limits": "There is no silicon channel, gate metal or fixed charge, and the layer was put at the interface by hand. The potentials have no explicit long-range electrostatics. PET-MAD's energies favour large dipoles more than r²SCAN's do, so it probably exaggerates differences between layers. The slab's free faces can set its gap. The melt's height is fixed by an assumed volume for each oxide, which the added thickness mostly repeats.", "note": "This is one small glass. Its step scatters from glass to glass by 0.6 to 1.2 V, depending on the layer, so only the mean of many is a prediction. A state's shares are as the DFT code divides it among the atoms, and another division would give other shares.", "zero_of_the_shifts": "The blank only adds HfO₂ to HfO₂, which should shift nothing, yet its vacuum step lies 0.26 ± 0.05 V from that of the stack with no layer, for an unknown cause. So the zero of these shifts is unsure by about that much, and those from the blank were mostly more negative than the measured ones. This layer's mean shift is negative from the blank and positive from the stack with no layer, so the calculation doesn't show which way it moves a threshold.", "threshold_shift_of_all_cells_V": {"mean": -0.211, "standard_error": 0.069, "cells": 127, "mean_from_the_stack_with_no_layer": 0.052}, "r2SCAN": {"vacuum_step_hafnia_less_silica_eV": 0.368, "slab_gap_eV": 2.456, "highest_filled_state_shares": {"Si": 0.0, "O": 0.96, "Hf": 0.04, "V": 0.0, "Zr": 0.0}, "lowest_empty_state_shares": {"Si": 0.0, "O": 0.29, "Hf": 0.01, "V": 0.65, "Zr": 0.05}, "threshold_shift_V": -0.764, "largest_force_left_eV_per_angstrom": 0.36, "dopants": {"V": {"effective_coordination_number": 3.54, "oxygen_bond_angstrom": 1.698, "share_of_its_oxygens_on_Si": 0.07, "share_of_its_oxygens_on_Hf": 0.36}, "Zr": {"effective_coordination_number": 4.93, "oxygen_bond_angstrom": 2.068, "share_of_its_oxygens_on_Si": 0.12, "share_of_its_oxygens_on_Hf": 0.59}}, "Si_O_Si_bridges": 46, "oxygens_on_one_Si": 4, "O_O_bonds": 0}, "structure_from_the_learned_potentials": {"cell_angstrom": [10.5, 10.5, 31.0], "elements": "Si O O Si Si Si Si O O Si Si O Si O O O O O O Si O O Si O O O O Si O Si O Si O O O O O O Si O O O Si O Si O Si Si O Si O Si Si O O Si O O O O O O O Si O Si O O O O O O O O O O Hf O O O O O O Hf Hf O Hf Hf Hf Hf O Hf O O Hf Hf Hf O O O O O O Hf Hf O O O O O O O Hf O O Hf O O O O O Hf O Hf O O O O O O O Hf O Hf O Hf Hf O O O Hf O Hf Hf O V O O V Zr Zr V O O O O O O O V O O Zr O O O O Zr O O", "tags": "11100111110010101000110110011010100010101011100001110010100110110111010111121121121111111211121121112122112111212211122121112212122112112111221111111111111111111111111111", "positions_angstrom": [[0.346, 1.284, 13.072], [4.268, 4.426, 10.84], [3.4, 8.213, 11.899], [3.596, 3.694, 6.785], [5.059, 10.08, 8.605], [7.128, 5.64, 13.2], [1.815, 5.513, 13.012], [10.007, 10.48, 12.604], [9.723, 2.475, 12.891], [1.939, 8.362, 12.597], [6.963, 6.134, 8.373], [6.933, 4.547, 8.663], [9.995, 9.574, 11.223], [4.485, 0.013, 5.395], [5.857, 4.74, 12.859], [4.47, 0.942, 7.909], [1.731, 1.459, 12.307], [0.477, 1.61, 8.052], [4.698, 9.013, 7.457], [1.615, 8.083, 7.244], [3.381, 5.241, 13.285], [10.427, 6.0, 9.453], [4.222, 6.594, 6.738], [10.045, 4.152, 11.1], [7.703, 3.348, 11.048], [10.227, 4.294, 7.394], [6.672, 10.283, 8.772], [4.513, 9.316, 11.484], [4.003, 2.754, 12.823], [5.058, 1.201, 6.392], [8.393, 4.553, 13.281], [3.952, 9.093, 5.994], [10.106, 0.022, 9.92], [4.401, 7.62, 5.457], [2.312, 8.982, 6.035], [0.42, 6.954, 7.172], [1.49, 7.043, 13.404], [8.428, 6.353, 7.67], [4.261, 3.181, 9.789], [5.656, 6.439, 7.48], [0.838, 8.685, 11.447], [4.059, 3.789, 8.333], [3.312, 1.583, 11.942], [3.294, 2.018, 10.38], [7.129, 3.191, 9.548], [4.502, 2.638, 5.941], [7.608, 0.792, 7.873], [0.862, 3.185, 7.869], [8.03, 2.126, 8.744], [7.269, 7.868, 11.044], [8.157, 5.028, 20.697], [0.704, 4.863, 10.294], [9.959, 5.845, 7.911], [2.048, 3.235, 6.769], [8.627, 8.743, 11.06], [10.395, 0.1, 8.306], [6.907, 7.194, 9.616], [1.39, 3.783, 9.296], [3.802, 5.15, 6.137], [4.305, 9.637, 9.92], [8.539, 2.088, 15.288], [8.996, 0.065, 7.444], [10.05, 1.112, 17.206], [4.381, 4.296, 12.455], [0.916, 9.347, 8.045], [8.915, 3.611, 12.044], [5.715, 2.486, 9.8], [6.024, 8.741, 11.646], [6.688, 1.162, 6.557], [1.708, 5.446, 11.383], [2.917, 7.122, 7.653], [7.551, 6.614, 12.012], [3.832, 10.204, 21.655], [0.656, 6.001, 20.655], [3.093, 8.55, 18.922], [6.813, 0.136, 25.605], [1.207, 4.505, 19.177], [5.287, 2.878, 17.855], [8.743, 5.912, 23.965], [8.141, 9.785, 16.99], [3.575, 3.795, 15.915], [10.007, 3.872, 23.224], [4.76, 6.783, 19.733], [9.328, 6.528, 19.705], [6.62, 8.486, 15.276], [7.237, 7.149, 16.836], [2.584, 10.178, 20.138], [2.728, 6.983, 20.334], [0.086, 2.238, 22.082], [5.341, 5.712, 24.475], [9.291, 7.398, 21.722], [5.617, 2.217, 22.704], [8.014, 9.427, 14.369], [3.654, 9.304, 24.433], [6.994, 10.096, 20.93], [10.419, 5.813, 22.665], [7.68, 7.49, 23.259], [5.807, 4.101, 20.186], [6.518, 1.74, 20.861], [5.449, 9.17, 16.867], [6.725, 4.714, 25.449], [4.8, 9.017, 14.424], [0.445, 7.413, 23.729], [5.573, 9.755, 24.415], [1.388, 8.286, 17.689], [6.694, 8.231, 21.652], [7.487, 2.579, 23.515], [6.358, 5.882, 22.756], [6.102, 9.503, 19.248], [3.58, 7.282, 22.1], [2.065, 2.375, 23.35], [2.279, 2.778, 18.556], [2.817, 0.447, 23.177], [6.139, 7.783, 24.585], [7.598, 1.258, 18.623], [6.305, 5.972, 20.793], [3.158, 4.771, 20.255], [6.458, 0.168, 22.798], [4.699, 3.999, 23.452], [2.776, 8.156, 16.094], [3.587, 6.444, 24.977], [2.832, 3.902, 22.383], [6.882, 6.516, 14.53], [9.362, 10.229, 18.542], [8.622, 9.17, 23.876], [9.966, 0.704, 23.32], [0.282, 9.177, 16.168], [8.978, 2.299, 25.554], [2.113, 9.5, 13.767], [1.914, 5.538, 22.942], [4.534, 1.19, 24.001], [4.114, 2.966, 19.569], [1.24, 3.481, 21.014], [8.255, 0.828, 24.436], [5.076, 5.754, 17.129], [10.38, 9.238, 22.453], [8.379, 3.955, 24.65], [8.954, 9.98, 20.588], [1.275, 0.624, 21.409], [1.433, 8.565, 20.898], [2.537, 7.571, 23.733], [1.532, 9.502, 23.481], [7.672, 3.099, 19.752], [5.742, 7.705, 18.283], [6.393, 4.016, 15.471], [7.46, 5.408, 16.438], [9.855, 4.879, 18.699], [7.46, 4.535, 17.834], [3.268, 9.425, 15.128], [9.407, 10.374, 15.482], [1.516, 1.518, 17.07], [6.858, 2.249, 14.902], [1.759, 6.365, 18.378], [8.988, 5.113, 15.822], [4.099, 0.888, 18.996], [1.173, 10.333, 18.494], [6.679, 1.948, 13.358], [0.813, 3.365, 16.55], [5.987, 1.116, 15.832], [4.957, 4.132, 16.619], [4.15, 0.226, 12.216], [0.492, 1.352, 14.697], [5.816, 0.55, 17.841], [3.967, 2.385, 21.448], [9.242, 2.389, 20.635], [7.332, 7.051, 19.35], [0.846, 4.522, 13.814], [10.148, 3.534, 15.054], [2.986, 0.392, 16.019], [9.981, 8.183, 18.598]]}, "structure_after_r2SCAN": {"cell_angstrom": [10.5, 10.5, 31.0], "elements": "Si O O Si Si Si Si O O Si Si O Si O O O O O O Si O O Si O O O O Si O Si O Si O O O O O O Si O O O Si O Si O Si Si O Si O Si Si O O Si O O O O O O O Si O Si O O O O O O O O O O Hf O O O O O O Hf Hf O Hf Hf Hf Hf O Hf O O Hf Hf Hf O O O O O O Hf Hf O O O O O O O Hf O O Hf O O O O O Hf O Hf O O O O O O O Hf O Hf O Hf Hf O O O Hf O Hf Hf O V O O V Zr Zr V O O O O O O O V O O Zr O O O O Zr O O", "tags": "11100111110010101000110110011010100010101011100001110010100110110111010111121121121111111211121121112122112111212211122121112212122112112111221111111111111111111111111111", "positions_angstrom": [[0.181, 1.174, 13.145], [4.365, 4.403, 10.892], [3.397, 8.237, 11.955], [3.596, 3.694, 6.785], [5.059, 10.08, 8.605], [7.1, 5.619, 13.274], [1.797, 5.494, 13.022], [9.816, 10.481, 12.512], [9.64, 2.459, 13.068], [1.936, 8.358, 12.672], [6.963, 6.134, 8.373], [6.933, 4.547, 8.663], [9.953, 9.523, 11.212], [4.485, 0.013, 5.395], [5.826, 4.652, 13.1], [4.47, 0.942, 7.909], [1.606, 1.405, 12.395], [0.477, 1.61, 8.052], [4.698, 9.013, 7.457], [1.615, 8.083, 7.244], [3.382, 5.325, 13.213], [10.344, 5.928, 9.483], [4.222, 6.594, 6.738], [10.064, 3.957, 11.121], [7.682, 3.322, 11.093], [10.227, 4.294, 7.394], [6.672, 10.283, 8.772], [4.474, 9.356, 11.486], [3.871, 2.773, 12.88], [5.058, 1.201, 6.392], [8.42, 4.646, 13.255], [3.952, 9.093, 5.994], [10.058, -0.05, 9.893], [4.401, 7.62, 5.457], [2.312, 8.982, 6.035], [0.42, 6.954, 7.172], [1.434, 7.018, 13.409], [8.428, 6.353, 7.67], [4.258, 3.184, 9.813], [5.656, 6.439, 7.48], [0.847, 8.737, 11.52], [4.059, 3.789, 8.333], [3.182, 1.599, 11.997], [3.242, 2.065, 10.432], [7.128, 3.187, 9.573], [4.502, 2.638, 5.941], [7.608, 0.792, 7.873], [0.862, 3.185, 7.869], [8.03, 2.126, 8.744], [7.197, 7.847, 11.043], [8.631, 4.947, 21.191], [0.647, 4.796, 10.32], [9.959, 5.845, 7.911], [2.048, 3.235, 6.769], [8.635, 8.598, 11.081], [10.395, 0.1, 8.306], [6.873, 7.217, 9.588], [1.39, 3.783, 9.296], [3.802, 5.15, 6.137], [4.277, 9.653, 9.914], [8.731, 2.151, 15.853], [8.996, 0.065, 7.444], [10.52, 1.223, 17.864], [4.382, 4.281, 12.523], [0.916, 9.347, 8.045], [8.894, 3.579, 12.128], [5.708, 2.468, 9.785], [6.01, 8.823, 11.622], [6.688, 1.162, 6.557], [1.634, 5.418, 11.397], [2.917, 7.122, 7.653], [7.276, 6.563, 11.99], [4.418, 10.063, 22.101], [1.139, 5.9, 21.169], [3.618, 8.452, 19.317], [7.331, -0.104, 26.084], [1.648, 4.397, 19.781], [4.954, 3.625, 18.022], [9.261, 5.673, 24.444], [8.465, 10.185, 17.973], [3.754, 4.601, 15.805], [10.525, 3.632, 23.702], [5.291, 6.666, 20.075], [9.802, 6.401, 20.193], [6.682, 8.348, 15.524], [7.753, 7.193, 17.021], [3.174, 10.092, 20.574], [3.292, 6.871, 20.772], [0.581, 2.008, 22.521], [5.858, 5.473, 24.953], [9.797, 7.223, 22.234], [6.121, 1.984, 23.154], [8.13, 9.533, 15.15], [4.171, 9.064, 24.912], [7.455, 9.854, 21.41], [10.948, 5.564, 23.147], [8.197, 7.251, 23.737], [6.305, 4.001, 20.662], [7.184, 1.524, 21.39], [5.954, 9.113, 17.231], [7.243, 4.474, 25.927], [4.828, 9.014, 14.758], [0.963, 7.174, 24.208], [6.091, 9.515, 24.893], [1.924, 8.134, 18.165], [7.189, 7.985, 22.115], [8.005, 2.339, 23.994], [6.842, 5.676, 23.204], [6.452, 9.468, 19.737], [4.122, 7.064, 22.566], [2.583, 2.136, 23.828], [2.577, 2.728, 19.053], [3.335, 0.208, 23.656], [6.656, 7.544, 25.064], [7.354, 2.047, 18.784], [6.784, 5.922, 21.239], [3.634, 4.671, 20.722], [6.976, -0.072, 23.276], [5.217, 3.76, 23.93], [2.813, 8.069, 16.325], [4.104, 6.204, 25.455], [3.366, 3.661, 22.887], [7.02, 6.549, 14.587], [10.135, 10.033, 19.106], [9.139, 8.93, 24.355], [10.483, 0.464, 23.799], [0.384, 9.301, 16.963], [9.495, 2.06, 26.033], [2.127, 9.419, 13.915], [2.431, 5.299, 23.421], [5.051, 0.95, 24.48], [4.637, 3.022, 19.92], [1.709, 3.37, 21.581], [8.773, 0.589, 24.914], [5.386, 6.356, 17.213], [10.867, 8.978, 23.015], [8.897, 3.716, 25.128], [9.41, 9.804, 21.022], [1.872, 0.496, 21.851], [2.036, 8.451, 21.326], [3.054, 7.332, 24.211], [2.049, 9.263, 23.96], [8.168, 3.013, 20.311], [6.297, 7.671, 18.657], [6.625, 4.192, 15.872], [7.875, 5.433, 16.708], [10.324, 4.77, 19.174], [7.816, 4.807, 18.186], [3.247, 9.355, 15.315], [9.552, 10.514, 16.195], [1.958, 1.494, 17.592], [7.032, 2.383, 15.476], [2.259, 6.249, 18.873], [9.365, 4.953, 16.043], [4.565, 0.969, 19.287], [1.743, 10.208, 18.967], [6.824, 2.136, 13.923], [1.384, 3.024, 16.442], [6.096, 1.246, 16.32], [5.024, 4.728, 16.738], [4.068, 0.251, 12.222], [0.324, 1.103, 14.753], [6.309, 0.47, 18.25], [4.529, 2.279, 21.826], [9.841, 2.138, 20.955], [7.871, 7.01, 19.757], [0.916, 4.453, 13.86], [10.451, 3.377, 15.24], [3.098, 0.28, 16.243], [10.57, 8.019, 19.145]]}, "run_times": ["melt and quench of 2 cells with the learned potential PET-MAD, 64 runs (170 atoms): 2,926 to 6,431 s each on 4 vCPUs (AMD EPYC, Intel Xeon).", "r²SCAN relaxation, 128 runs (170 atoms): 110 to 1,240 s each on 16 vCPUs (AMD EPYC, Intel Xeon).", "HSE06 single point, 3 runs (170 atoms): 637 to 2,384 s each on 16 vCPUs (AMD EPYC, Intel Xeon)."]}